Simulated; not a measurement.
{"formula": "GaNbO4", "space_group": "P2/c", "property": "electric field gradients and quadrupole couplings", "method": {"name": "r²SCAN", "program": "dft", "known_error": "In our tests on 74 crystals, 83 quadrupole couplings of various elements lay typically 10% from the measured ones, and within 25% four times in five, though small ones can be far off."}, "notes": ["The gradients are for atoms at rest. Vzz is the tensor's principal value of largest size. A coupling is the size of eQVzz/h, for the isotope's tabulated quadrupole moment Q (Stone, IAEA, INDC(NDS)-0833, 2021). A site's number counts its element's sites in the structure's order.", "The remaining notes are on the crystal's structure and ground state.", "In a wide-gap oxide of Ti, V, Nb, Ta, Mo or W, the gap in r²SCAN is typically 0 to 15% below the measured edge of absorption, by our tests."], "structure": {"cell": {"a": 4.612, "b": 5.575, "c": 4.95, "beta": 90.89}, "sites": [["Ga", "2e", 0, 0.1657, 0.25], ["Nb", "2f", 0.5, 0.6849, 0.25], ["O", "4g", 0.2287, 0.1135, 0.9224], ["O", "4g", 0.2717, 0.3862, 0.4205]], "relaxed_in": "r²SCAN", "starting_structure": "a calculated one from the Alexandria database"}, "values": {"sites": {"Ga": {"Vzz_1e21_V_per_m2": 1.71, "asymmetry": 0.29, "Vzz_axis": "along b", "isotope": "69Ga", "quadrupole_coupling_size_MHz": 7.05, "highest_NQR_line_MHz": 3.58}, "Nb": {"Vzz_1e21_V_per_m2": 9.63, "asymmetry": 0.09, "isotope": "93Nb", "quadrupole_coupling_size_MHz": 74.5, "highest_NQR_line_MHz": 12.4}, "O1": {"Vzz_1e21_V_per_m2": -4.07, "asymmetry": 0.43, "isotope": "17O", "quadrupole_coupling_size_MHz": 2.52, "highest_NQR_line_MHz": 0.732}, "O2": {"Vzz_1e21_V_per_m2": 6.02, "asymmetry": 0.72, "isotope": "17O", "quadrupole_coupling_size_MHz": 3.73, "highest_NQR_line_MHz": 1.03}}}, "ground_state": {"method": "r²SCAN", "program": "dft", "energy_above_hull_meV_per_atom": 0, "magnetic_order": "none"}, "notes_on_the_results": {"notes": ["By Löwdin's projections, Ga's p orbital along the axis of Vzz holds 0.42 electrons, and the two across it 0.43 each on average. These counts move charge from anions to cations, so they compare only between sites with like neighbours, and to about 0.03 electron. In our tests an imbalance of under 0.2 electron followed the gradient poorly."]}, "run_times": {"this_property": ["r²SCAN single point with electric field gradients (12 atoms, 300 k-points): 15 s on 4 vCPUs (AMD EPYC).", "r²SCAN single point (12 atoms, 300 k-points): 20 s on 4 vCPUs (AMD EPYC).", "Together these used 2.3 vCPU-minutes."]}}